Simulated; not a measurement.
{"formula": "RbLiPtCl6", "space_group": "P312", "property": "refractive index and optical absorption", "method": {"name": "r²SCAN+rVV10 by independent particles, moved to HSE06's gap, without excitons, local fields, phonons or spin–orbit coupling", "program": "dft", "known_error": "In our tests on 54 crystals with direct gaps over 1.2 eV, it missed the refractive index measured below the gap by 3% on average, while Abbe numbers were about a quarter too high, and absorption near the edge was often only half the measured."}, "notes": ["If p, d or f levels of Pt form a band edge, spin–orbit coupling mixes them, which can brighten a weak or forbidden transition, though not one that parity forbids.", "If this gap lies between the filled and the empty d levels of Pt, excitations within that shell can absorb light far below it.", "The onsets share the error of HSE06's gap. We have no test on such crystals, and in our tests on nine compounds of Pd, Pt or Ir without moments, none an oxide, fluoride or chloride, HSE06 missed the measured gap by 0.3 eV on average, either way.", "Coordinates of k are in the reciprocal axes of the conventional cell.", "The remaining notes are on the crystal's structure and ground state.", "In our tests on compounds of Rh, Ir, Pd, Pt or Au with oxygen or a halogen, the gap in r²SCAN+rVV10 was typically 30 to 50% narrower than HSE06's, which may itself be too wide.", "With spin–orbit coupling a gap in r²SCAN+rVV10 is usually too narrow, so it needn't be nearer the real one than the gap without."], "caution": "Some of these results are doubtful; see the notes after them.", "structure": {"cell": {"a": 6.282, "c": 7.282}, "sites": [["Rb", "1a", 0, 0, 0], ["Li", "1d", "1/3", "2/3", 0.5], ["Pt", "1f", "2/3", "1/3", 0.5], ["Cl", "6l", 0.3725, 0.0227, 0.3151]], "relaxed_in": "r²SCAN+rVV10", "starting_structure": "a calculated one from the Alexandria database"}, "values": {"refractive_index_at_long_wavelengths": 1.84, "electronic_permittivity": 3.4, "refractive_index_at_589_nm": 1.91, "refractive_index_at_589_nm_by_polarisation": {"across c": 1.93, "along c": 1.89}, "birefringence_at_long_wavelengths": 0.028, "birefringence_at_589_nm": 0.041, "abbe_number": 16, "onset_of_direct_absorption_at_1_per_μm_eV": 3.55, "onset_above_band_gap_eV": 0.03, "onset_of_direct_absorption_at_10_per_μm_eV": 3.66, "direct_absorption_at_589_nm_per_μm": 0, "efficiency_of_an_ideal_solar_cell_0.5_μm_thick_by_direct_absorption_percent": 1.1}, "ground_state": {"method": "r²SCAN+rVV10", "program": "dft", "energy_above_hull_meV_per_atom": 74, "magnetic_order": "none"}, "notes_on_the_results": {"notes": ["Every transition is moved up by 1.09 eV, which makes the least direct gap 3.52 eV, as in HSE06. That is also its band gap, to within 0.02 eV.", "The transition across r²SCAN+rVV10's least direct gap, at a point near k = (0.33, 0.33, 0.13), is weak: its Kane energy 2|p|²/m is 0.03 eV, as a mean over polarisations (0.00 across c and 0.09 along c). The first transition at that point whose mean Kane energy is 1 eV or more lies 2.63 eV higher.", "The polarisations' onsets lie close together: their spread, from where one reaches 1 per μm to where all do, is 0.04 eV.", "Up to 11 eV, the mean ε₂, smoothed by 0.1 eV, has peaks of 1.7 at 3.8 eV, 1.6 at 4.2 eV, 5.4 at 4.8 eV and 9.9 at 6.3 eV.", "Spin–orbit coupling, which is left out, narrows the least direct gap by 0.11 eV, and may move the onsets by as much."]}, "run_times": {"this_property": ["HSE06 single point with band energies (9 atoms, 4×4×4 k-mesh, bands at 3 k-points): 37 s on 16 vCPUs (Intel Xeon).", "r²SCAN+rVV10 single point with independent-particle optics (9 atoms, 81 k-points, 86 bands, k·p interpolation between the k-points): 59 s on 4 vCPUs (Intel Xeon).", "r²SCAN+rVV10 single point with independent-particle optics (9 atoms, 81 k-points, 1 k-point for the optics, 22 empty bands): 40 s on 4 vCPUs (Intel Xeon).", "Together these used 16 vCPU-minutes."]}}